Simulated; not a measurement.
{"formula": "TiPdPt14", "space_group": "P4/mmm", "property": "electric field gradients and quadrupole couplings", "method": {"name": "r²SCAN", "program": "dft", "known_error": "In our tests on 74 crystals, 83 quadrupole couplings of various elements lay typically 10% from the measured ones, and within 25% four times in five, though small ones can be far off."}, "notes": ["Spin–orbit coupling is left out, which can move the gradients at and beside Pt. In our tests it moved some heavy elements' by next to nothing, and Bi's in Bi₂Se₃ by over half."], "caution": "Some of these results are doubtful; see the notes after them.", "values": {"sites": null}, "structure": {"cell": {"a": 5.561, "c": 7.866}, "sites": [["Ti", "1a", 0, 0, 0], ["Pd", "1c", 0.5, 0.5, 0], ["Pt", "1b", 0, 0, 0.5], ["Pt", "1d", 0.5, 0.5, 0.5], ["Pt", "2e", 0, 0.5, 0.5], ["Pt", "2f", 0, 0.5, 0], ["Pt", "8r", 0.2472, 0.2472, 0.2444]], "relaxed_in": "r²SCAN", "starting_structure": "a calculated one from the Alexandria database"}, "ground_state": {"method": "r²SCAN", "program": "dft", "energy_above_hull_meV_per_atom": 27, "magnetic_order": "none"}, "notes_on_the_results": {"notes": ["The gradients are for atoms at rest. Vzz is the tensor's principal value of largest size, in 10²¹ V/m², and η its asymmetry. A site's number counts its element's sites in the structure's order. None is given as a value, since a gradient at Pt didn't settle.", "At Pt1, Vzz = −1.66 along c and η = 0. A coarser mesh of k-points changes it by 21%.", "At Pt2, Vzz = −2.32 along c and η = 0.", "The gradient at Pt3 didn't settle, since its Vzz of about +1.34 changes by 0.40 on a coarser mesh of k-points.", "At Pt4, Vzz = +11.2 at right angles to c (towards a neighbouring Ti) and η = 0.19.", "At Pt5, Vzz = +2.90 along its bonds to Pt and Ti and η = 0.26.", "By Löwdin's projections, Pt2's d orbitals hold 9.06 electrons, and dxy + dx²−y² − (dxz + dyz)/2 − dz² is −0.10, with z along the axis of Vzz; Pt4's d orbitals hold 8.93 electrons, and dxy + dx²−y² − (dxz + dyz)/2 − dz² is +0.02, with z along the axis of Vzz; Pt5's d orbitals hold 8.95 electrons, and dxy + dx²−y² − (dxz + dyz)/2 − dz² is −0.01, with z along the axis of Vzz. These counts move charge from anions to cations, so they compare only between sites with like neighbours, and to about 0.03 electron. A positive imbalance makes Vzz more positive, but uneven p orbitals, which aren't counted, often outweigh it.", "Vzz at other sites: Ti −1.28, Pd +1.98.", "At another element's site that isn't called unsure, a coarser mesh of k-points may change the gradient by up to a quarter, or by 0.04 × 10²¹ V/m² where it is small."]}, "run_times": {"this_property": ["r²SCAN single point with electric field gradients (16 atoms, 768 k-points, 800 eV cutoff): 54 s on 16 vCPUs (Intel Xeon).", "r²SCAN single point with electric field gradients (16 atoms, 392 k-points, 800 eV cutoff): 78 s on 4 vCPUs (AMD EPYC).", "r²SCAN single point (16 atoms, 864 k-points): 48 s on 16 vCPUs (Intel Xeon).", "Together these used 32 vCPU-minutes."]}}